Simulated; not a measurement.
{"formula": "Ag2CdSnTe4", "space_group": "I-42m", "property": "surface energy and band edges", "of": {"face": "(0 0 1)", "termination": "half a plane of Ag, with 2 Te at 1.57 Å beneath it as cut"}, "method": {"name": "r²SCAN+rVV10 on a slab, with HSE06 for the band edges that are marked so", "program": "dft", "known_error": "In our tests on ten faces, ionisation energies were on average 0.4 eV off in HSE06 and 0.8 in r²SCAN, and up to 1.1 and 1.7 too low (MgO), and seven faces' affinities 0.3 and 0.4 eV off on average, and up to 0.9 and 1.2; the surface energy is untested."}, "notes": ["The cut leaves half of one plane on each side, and a face that ends in a whole plane can have very different values.", "The cut breaks 9.7 Ag–Te (2.76 Å) bonds per nm², for the two new faces together.", "The slab is bare and stoichiometric. A learned potential (PET-OMat) chose its cut and starting positions, from which r²SCAN+rVV10 relaxed it, with its middle held. A reconstruction may have been missed.", "The remaining notes are on the crystal's structure and ground state.", "r²SCAN+rVV10 puts Cu's and Ag's filled d levels too high, so such a compound's gap is typically 0.6 to 1.1 eV too narrow, and can close.", "With spin–orbit coupling a gap in r²SCAN+rVV10 is usually too narrow, so it needn't be nearer the real one than the gap without."], "caution": "Some of these results are doubtful; see the notes after them.", "structure": {"cell": {"a": 6.414, "c": 12.947}, "sites": [["Ag", "4d", 0, 0.5, 0.25], ["Cd", "2a", 0, 0, 0], ["Sn", "2b", 0, 0, 0.5], ["Te", "8i", 0.2458, 0.2458, 0.3713]], "relaxed_in": "r²SCAN+rVV10", "starting_structure": "a calculated one, made by putting other elements into a structure from the Materials Project or the Crystallography Open Database and relaxing it with the learned potential PET-OMat", "slab": {"atoms": 24, "thickness_A": 19.4, "surface_cell": {"a": 6.41, "b": 6.41, "gamma": 90.0}}}, "values": {"surface_energy_J_per_m2": 0.31, "ionisation_energy_eV": 4.87, "electron_affinity_eV": 4.72, "ionisation_energy_hse06_eV": 5.09, "electron_affinity_hse06_eV": 4.5, "gap_at_face_eV": 0.15, "tensile_surface_stress_averaged_over_directions_N_per_m": 0.3, "outer_atoms_move_out_from_slab_middle_A": {"Ag": -1.4}}, "ground_state": {"method": "r²SCAN+rVV10", "program": "dft", "energy_above_hull_meV_per_atom": 26, "magnetic_order": "none"}, "notes_on_the_results": {"notes": ["Relaxing moves Ag atoms by up to 1.4 Å, so the values are of a face that has rearranged, and may no longer end as it was cut.", "The values leave out spin–orbit coupling, which takes the crystal's gap from 0.15 to 0.00 eV, and can move both band edges. If it inverts the bands, the real face may have states that cross the gap."]}, "run_times": {"this_property": ["The learned potential PET-OMat, first guess at the structure, which DFT may not use (8 atoms): 13 s on 4 vCPUs (Intel Xeon).", "The learned potential PET-OMat, screening and relaxations of candidate slabs, 3 runs (at most 128 atoms): from 27 s (1 face) to 3.2 min (13 faces) on 16 vCPUs, summing to 4.8 min.", "r²SCAN+rVV10 relaxation in a fixed cell (16 atoms, 16 k-points, cell with vacuum, 5 steps): 1.7 min on 4 vCPUs (Intel Xeon).", "r²SCAN+rVV10 relaxation in a fixed cell, 6 runs (cell with vacuum): from 45 s (24 atoms, 16 k-points, 6 steps) to 3.0 min (48 atoms, 8 k-points, 8 steps) on 16 vCPUs (AMD EPYC), summing to 10 min.", "r²SCAN+rVV10 single point, 5 runs: from 20 s (8 atoms, 128 k-points) to 53 s (16 atoms, 60 k-points) on 4 vCPUs, summing to 2.6 min.", "r²SCAN+rVV10 single point, 9 runs: from 21 s (24 atoms, 9 k-points, cell with vacuum) to 2.4 min (40 atoms, 49 k-points, cell with vacuum) on 16 vCPUs (AMD EPYC), summing to 10 min.", "r²SCAN+rVV10 single point with band energies (24 atoms, 25 k-points, bands at 16 k-points, cell with vacuum): 50 s on 16 vCPUs (AMD EPYC).", "r²SCAN+rVV10 single point with band energies (8 atoms, 75 k-points, bands at 1 k-point): 12 s on 4 vCPUs (AMD EPYC).", "HSE06 single point with band energies, 2 runs (8 atoms, 75 k-points): 36 s (bands at 3 k-points) and 47 s (bands at 1 k-point) on 16 vCPUs (AMD EPYC).", "HSE06 single point, 3 runs: from 58 s (8 atoms, 75 k-points) to 21 min (24 atoms, 9 k-points, cell with vacuum) on 16 vCPUs (AMD EPYC), summing to 26 min.", "Together these used 15 vCPU-hours.", "These runs were for 4 cuts of its faces together."]}}